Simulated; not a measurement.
{"formula": "BaCd(SeO4)2", "space_group": "R-3", "property": "effective masses", "method": {"name": "r²SCAN without spin–orbit coupling or phonons, as the bare bands' conductivity masses, averaged over each edge's carriers at 300 K", "program": "The DFT code and BoltzTraP2 26.3.1", "known_error": "We have no test on bands as narrow as its holes', whose masses depend strongly on the functional, and whose real carriers often hop as small polarons, while in our tests the electrons' masses of 12 semiconductors were 8% off HSE06's."}, "notes": ["A carrier's mass is the harmonic mean over directions.", "The distance to the next band is the least at one k-point, among the states within 0.1 eV of the edge.", "Coordinates of k are in the reciprocal axes of the conventional cell.", "The remaining notes are on the crystal's structure and ground state.", "The gap in r²SCAN is typically 20 to 30% too narrow, by our tests."], "caution": "Some of these results are doubtful; see the notes after them.", "structure": {"cell": {"a": 5.166, "c": 22.858}, "sites": [["Ba", "3a", 0, 0, 0], ["Cd", "3b", 0, 0, 0.5], ["Se", "6c", 0, 0, 0.2477], ["O", "6c", 0, 0, 0.3198], ["O", "18f", 0.0139, 0.3121, 0.7734]], "relaxed_in": "r²SCAN", "starting_structure": "a calculated one from the Alexandria database"}, "values": {"electron_mass_mₑ": 0.49, "electron_masses_by_direction_mₑ": {"in the ab plane": 0.46, "along c": 0.55}, "electron_density_of_states_mass_mₑ": 0.48, "effective_density_of_conduction_states_at_300_K_per_cm3": 8.3e+18, "conduction_bottom_at": "Γ", "distance_to_the_next_conduction_band_eV": 1.64, "hole_mass_mₑ": 5.4, "hole_masses_by_direction_mₑ": {"in the ab plane": 4.1, "along c": 15}, "hole_density_of_states_mass_mₑ": 18, "effective_density_of_valence_states_at_300_K_per_cm3": 1.9e+21, "valence_top_at": "near k = (0.16, 0.4, 0.78)", "distance_to_the_next_valence_band_eV": 0.0}, "ground_state": {"method": "r²SCAN", "program": "dft", "energy_above_hull_meV_per_atom": 21, "magnetic_order": "none"}, "notes_on_the_results": {"notes": ["HSE06 puts the valence top at zone-boundary point k = (0.5, 0, 0.5), so the holes' masses may differ from these."]}, "run_times": {"this_property": ["r²SCAN single point with band energies, 2 runs (12 atoms, 49 k-points): 8 s (bands at 1 k-point) and 19 s (bands at 56 k-points) on 4 vCPUs (Intel Xeon).", "r²SCAN single point with band energies, 4 runs (12 atoms, 49 k-points): from 8 s (bands at 228 k-points) to 49 s (bands at 320 k-points) on 16 vCPUs, summing to 2.0 min.", "BoltzTraP2, band interpolation and Boltzmann transport (12 atoms, 7 bands, 548 irreducible k-points): 9 s on 4 vCPUs (AMD EPYC).", "Together these used 34 vCPU-minutes."]}}